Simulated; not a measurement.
{"formula": "Ca2Nb2O7", "space_group": "P2_1", "property": "surface energy and band edges", "of": {"face": "(1 0 -1)", "termination": "O, with O at 0.28 Å and Ca at 0.37 Å beneath it as cut"}, "method": {"name": "r²SCAN on a slab, with HSE06 for the band edges that are marked so", "program": "dft", "known_error": "In our tests on ten faces, ionisation energies were on average 0.4 eV off in HSE06 and 0.8 in r²SCAN, and up to 1.1 and 1.7 too low (MgO), and seven faces' affinities 0.3 and 0.4 eV off on average, and up to 0.9 and 1.2; the surface energy is untested."}, "notes": ["Those differ slightly, which adds to the error of any difference between the runs, and can by itself fail a check.", "The band edges are the crystal's own, and leave out the face's states in the gap.", "The cut breaks 12.6 Ca–O (2.31 to 2.73 Å) and 7.6 Nb–O (1.98 to 2.28 Å) bonds per nm², for the two new faces together.", "The slab is bare and stoichiometric. A learned potential (PET-OMat) chose its cut and starting positions, from which r²SCAN relaxed it, with its middle held. A reconstruction may have been missed.", "The remaining notes are on the crystal's structure and ground state.", "In a wide-gap oxide of Ti, V, Nb, Ta, Mo or W, the gap in r²SCAN is typically 0 to 15% below the measured edge of absorption, by our tests."], "caution": "Some of these results are doubtful; see the notes after them.", "values": {"surface_energy_J_per_m2": 1.18, "ionisation_energy_eV": 6.91, "electron_affinity_eV": 3.31, "ionisation_energy_hse06_eV": 7.66, "electron_affinity_hse06_eV": 3.06, "gap_at_face_eV": 2.89, "filled_surface_states_above_valence_top_eV": 0.71, "tensile_surface_stress_averaged_over_directions_N_per_m": 0.2, "outer_atoms_move_out_from_slab_middle_A": {"O": 0.0}}, "structure": {"cell": {"a": 7.677, "b": 5.484, "c": 13.432, "beta": 98.31}, "sites": [["Ca", "2a", 0.1398, 0, 0.0661], ["Ca", "2a", 0.23, 0.4196, 0.4144], ["Ca", "2a", 0.2829, 0.9034, 0.6233], ["Ca", "2a", 0.3581, 0.4278, 0.8982], ["Nb", "2a", 0.0323, 0.4177, 0.616], ["Nb", "2a", 0.0784, 0.9368, 0.823], ["Nb", "2a", 0.4119, 0.4411, 0.1742], ["Nb", "2a", 0.4739, 0.9171, 0.382], ["O", "2a", 0.0163, 0.0981, 0.6807], ["O", "2a", 0.05, 0.6866, 0.52], ["O", "2a", 0.0731, 0.206, 0.9047], ["O", "2a", 0.1171, 0.611, 0.7244], ["O", "2a", 0.1358, 0.716, 0.9269], ["O", "2a", 0.1729, 0.3327, 0.1941], ["O", "2a", 0.2225, 0.9837, 0.3899], ["O", "2a", 0.2716, 0.3151, 0.5873], ["O", "2a", 0.3269, 0.0067, 0.8022], ["O", "2a", 0.3664, 0.7328, 0.1149], ["O", "2a", 0.4128, 0.2374, 0.0617], ["O", "2a", 0.4277, 0.5947, 0.3215], ["O", "2a", 0.4608, 0.6849, 0.5213], ["O", "2a", 0.4964, 0.608, 0.7274]], "relaxed_in": "r²SCAN", "starting_structure": "a calculated one from the Materials Project", "slab": {"atoms": 132, "thickness_A": 21.1, "surface_cell": {"a": 5.48, "b": 14.48, "gamma": 90.0}}}, "ground_state": {"method": "r²SCAN", "program": "dft", "energy_above_hull_meV_per_atom": 0, "magnetic_order": "none"}, "notes_on_the_results": {"notes": ["Relaxing forms new Ca–O bonds of 2.20 Å in place of severed ones.", "It moves O atoms by up to 1.8 Å, so the values are of a face that has rearranged, and may no longer end as it was cut.", "Another cut of this face gives 1.12 J/m²."]}, "run_times": {"this_property": ["The learned potential PET-OMat, first guess at the structure, which DFT may not use (44 atoms): 15 s on 4 vCPUs (AMD EPYC).", "The learned potential PET-OMat, screening and relaxations of candidate slabs, 4 runs: from 3.1 min (at most 128 atoms, 1 face) to 12 min (at most 200 atoms, 7 faces) on 16 vCPUs (AMD EPYC), summing to 27 min.", "r²SCAN relaxation in a fixed cell, 10 runs (cell with vacuum): from 31 s (44 atoms, 9 k-points, 6 steps) to 2.7 min (132 atoms, 6 k-points, 9 steps) on 16 vCPUs, summing to 17 min.", "r²SCAN single point, 17 runs: from 18 s (88 atoms, 3 k-points, cell with vacuum) to 1.7 min (132 atoms, 8 k-points, cell with vacuum) on 16 vCPUs, summing to 15 min.", "r²SCAN single point (44 atoms, 6 k-points, cell with vacuum): 71 s on 4 vCPUs (Intel Xeon).", "r²SCAN single point with band energies, 6 runs: from 17 s (44 atoms, 18 k-points, bands at 1 k-point) to 4.3 min (132 atoms, 8 k-points, bands at 18 k-points, cell with vacuum) on 16 vCPUs (AMD EPYC), summing to 17 min.", "r²SCAN single point with band energies (44 atoms, 12 k-points, bands at 1 k-point): 54 s on 4 vCPUs (Intel Xeon).", "HSE06 single point (44 atoms, 12 k-points): 48 s on 16 vCPUs (AMD EPYC).", "HSE06 single point, 2 runs (cell with vacuum): 6.8 min (44 atoms, 6 k-points) and 37 min (88 atoms, 3 k-points) on 16 vCPUs.", "HSE06 single point, 3 runs (88 atoms, 3 k-points, cell with vacuum): 12 to 16 min each on 32 vCPUs (AMD EPYC), summing to 44 min.", "Together these used 56 vCPU-hours.", "These runs were for 5 cuts of its faces together."]}}